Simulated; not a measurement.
{"fragment": "Ir(C2H4)(acac)", "formula": "IrC7H11O2", "abbreviations": {"acac": "acetylacetonate, C5H7O2"}, "face": "Ir(211)", "about": "Part of a network of reactions for the thermal atomic layer deposition of Ir on itself. The slab was cut from the crystal at rev-vdW-DF2's lattice (a = 3.859 Å), and is 8.5 Å thick, with its lowest 50% of atoms held. It has (111) terraces three atoms wide, between (100) steps. In rev-vdW-DF2's tests of this slab with Cl, CO and an adatom, a finer k-mesh than the energies' moved an energy of adsorption by up to 0.008 eV (0.4%), a wider cell (where the site was the same) by 0.009 eV (0.5%), and more held layers by 0.02 eV (1.2%), where the percentages are of those energies' mean size.", "method": "Plane-wave PAW DFT. rev-vdW-DF2 made the structures and vibrations, from starts that learned potentials proposed, and r²SCAN+rVV10, optB88-vdW and RPBE are single points on those structures. optB88-vdW is close kin to rev-vdW-DF2, so their agreement shows little, and RPBE has no dispersion, so it binds large fragments too weakly. A star marks what is adsorbed. Each fragment is alone in its cell on a clean face, where a film that grows is crowded and rough. Energies are electronic, with no zero-point energy unless they say so. The slab is Ir120, with its lowest 60 atoms held, in a cell of 1.82 nm² by 25 Å, with a dipole correction. Its k-mesh is 2×2 shifted for structures and 2×2 shifted for energies, which are extrapolated from a Gaussian smearing of 0.2 eV. Each energy had a search for lower electronic states. rev-vdW-DF2's also tested for a magnet, and the other methods have spin only where it found one. Free molecules and solids were relaxed in rev-vdW-DF2 too, in cells and meshes of their own, and each method has one cutoff for them and the slab. Atoms count as bonded within 1.22 times the sum of their covalent radii plus 0.1 Å, and hollows of different stacking aren't told apart. Wavenumbers are with the slab held still, so by the reduced mass the stretch of a bond to one of its atoms is too low, by up to about half where that atom is much the lighter.", "search": "The learned potential PET-MAD relaxed 112 starts, which were made by docking it at random sites. It then tried 96 changes to the lowest. Another learned potential relaxed 144 more starts. DFT relaxed 4 of the proposed structures.", "known_errors": ["Against 9 binding energies of H, O and small molecules on Ru, Rh and Ir, derived from measurements, the mean absolute error was 0.33 eV (29% of the mean size) in rev-vdW-DF2, 0.49 (43%) in r²SCAN+rVV10, 0.33 (29%) in optB88-vdW and 0.29 (25%) in RPBE. In rev-vdW-DF2, all of them were too strong. RPBE's error is mostly that of NH₃ and two alkanes, which it binds too weakly or not at all. In rev-vdW-DF2, 7 differences between them of over 0.2 eV (0.61 on average) were 25% off, and 100% had the right sign. So rev-vdW-DF2 missed our pass mark (0.2 eV and 25%, with differences under 50% off and 85% right in sign). Trends between faces are barely tested. No measured case had a halogen, a precursor or a large ligand, or was on Mo or a compound.", "In all 26 whole reactions that were checked against tabulated enthalpies (of metal halides, carbonyls and RuO₄), all four methods put the way from the gaseous precursor to the film too far uphill, by a mean 1.6 to 1.9 eV a molecule (47% to 57% of the mean size). Their spread doesn't show this error, and how it's shared among the steps is unknown.", "A random 75 early fragments were searched again, about three times as hard and from another seed. In rev-vdW-DF2 that found a state over 0.1 eV lower (3% of a mean formation energy) in 6 of them, by at most 0.8 eV. The larger ones among them had had about 50 to 65 starts on PET-MAD, where later ones have 112."], "first_starts_that_became_something_else_on_PET-MAD": {"IrH(CH2CH)(acac)*": 6, "Ir(CH2CH)(acac)* + H*": 2, "Ir(C2H4)* + acac*": 1, "IrH(CH3C(O)CC(CH3)O)(CH2CH)* + H*": 1, "others": 2}, "formation_energy_eV": {"reaction": "Ir(solid) + 7 CH4(g) + 2 H2O(g) → Ir(C2H4)(acac)* + 10.5 H2(g)", "rev-vdW-DF2": 4.6, "r²SCAN+rVV10": 4.9, "optB88-vdW": 4.44, "RPBE": 7.57, "range": "3.13 eV, 58% of their mean size (0.46 eV without RPBE)", "signs": "agree"}, "in_rev-vdW-DF2": {"bonded": "Ir to 5 Ir; C to 1 Ir (×3); O to 1 Ir", "bonds_to_the_slab_Å": {"Ir1–Ir(s)": [2.58, 2.67, 2.68, 2.68, 2.77], "C2–Ir(s)": [2.13], "C12–Ir(s)": [2.28], "O13–Ir(s)": [1.99], "C14–Ir(s)": [2.2]}, "own_bonds_Å": {"Ir1–C5": 2.1, "C2–C5": 1.49, "C8–C12": 1.51, "C12–O13": 1.35, "C12–C14": 1.45, "C14–C16": 1.46, "C16–C17": 1.5, "Ir1–O21": 2.22, "C16–O21": 1.26}, "bader_charge_e": -0.39, "bader_charges_e": {"Ir1": 0.28, "C2": -0.11, "C5": -0.13, "C8": 0.03, "C12": 0.55, "O13": -0.97, "C14": -0.12, "C16": 0.83, "C17": -0.01, "O21": -1.09}, "work_function_eV": {"clean": 5.53, "with_it": 4.83}, "d_band_centre_of_the_bonded_atoms_when_clean_eV": -2.05, "largest_move_of_a_slab_atom_Å": 0.11, "wavenumbers_cm-1": "54 64 84 86 95 106 112 127 131 138 161 168 210 218 225 318 323 375 397 448 481 527 535 557 589 617 688 818 859 887 919 960 978 985 994 1001 1031 1042 1130 1171 1177 1249 1333 1350 1361 1374 1388 1404 1411 1418 1424 1470 2912 2920 2920 2926 2978 2983 2995 3002 3033 3035 3047", "poses_and_their_eV_above_it_on_the_structures_mesh": [["Ir to 5 Ir; C to 1 Ir (×3); O to 1 Ir", 0.0], ["Ir to 5 Ir; C to 1 Ir (×2); O to 1 Ir", 0.09], ["Ir to 5 Ir; C to 1 Ir (×2); O to 1 Ir", 0.19], ["Ir to 5 Ir; C to 1 Ir (×3); O to 1 Ir", 0.23]], "structure_Å": "Ir1 0.00 0.00 0.85; C2 -1.69 -1.95 2.22; H3 -2.71 -1.81 2.59; H4 -1.34 -2.97 2.42; C5 -0.71 -0.90 2.61; H6 0.23 -1.29 3.05; H7 -1.12 -0.09 3.23; C8 6.04 1.91 2.55; H9 6.09 3.01 2.51; H10 6.85 1.49 1.95; H11 6.19 1.59 3.60; C12 4.71 1.39 2.07; O13 4.64 0.05 2.01; C14 3.53 2.23 2.23; H15 3.74 3.21 2.66; C16 2.12 1.87 2.30; C17 1.14 2.96 2.65; H18 0.23 2.86 2.04; H19 0.85 2.81 3.71; H20 1.56 3.97 2.54; O21 1.69 0.69 2.12; Ir(s) -0.17 1.47 -1.38; Ir(s) 0.36 -1.27 -1.36; Ir(s) 2.22 0.51 -0.73; Ir(s) -2.37 0.96 0.04; Ir(s) -1.88 -1.73 0.10; Ir(s) 4.06 2.33 0.10; Ir(s) 4.63 -0.39 0.06"}, "run_times": ["a search for a fragment's poses with the learned potential PET-MAD (141 atoms): 2,529 s on 16 vCPUs (Intel Xeon).", "relaxations with a learned potential, and not DFT (141 atoms): 42 s on one shared H100.", "rev-vdW-DF2 relaxation of a slab, 5 runs (120 to 141 atoms): 117 to 1,646 s each on 16 vCPUs (AMD EPYC, Intel Xeon).", "rev-vdW-DF2 single point on a slab, with a search for lower electronic states, 4 runs (120 to 141 atoms): 74 to 1,126 s each on 16 vCPUs (AMD EPYC, Intel Xeon).", "r²SCAN+rVV10 single point on a slab, with a search for lower electronic states, 2 runs (120 to 141 atoms): 294 to 507 s each on 16 vCPUs (AMD EPYC).", "optB88-vdW single point on a slab, with a search for lower electronic states, 2 runs (120 to 141 atoms): 106 to 113 s each on 16 vCPUs (AMD EPYC).", "RPBE single point on a slab, with a search for lower electronic states, 2 runs (120 to 141 atoms): 79 to 81 s each on 16 vCPUs (AMD EPYC).", "rev-vdW-DF2 force constants of an adsorbate by finite differences in the DFT code, 4 runs (141 atoms): 1,378 to 5,329 s each on 16 vCPUs (AMD EPYC, Intel Xeon)."]}